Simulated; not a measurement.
{"formula": "VRh4Ga3", "space_group": "P4/mmm", "property": "relaxed structure and formation energy", "method": {"name": "r²SCAN", "program": "dft", "known_error": "On magnetic metals in our tests, it missed measured formation enthalpies by 0.08 eV per atom and volumes by 2% on average. Its competing phases and elements may have used any of our builds. Put on one zero, their energies agreed within 0.13 meV per atom in nine of ten, but about one magnetic run in fifty ended in another state."}, "notes": ["A learned potential took the relaxation's first steps, and DFT finished it. No distortion of lower symmetry was looked for, except any that an order of spins or orbitals brings, so the crystal may be unstable against one.", "The hull is built from a list of measured and predicted phases of these elements, in the same method. Most of those were relaxed by a learned potential and then loosely by DFT, which in a few left the potential's cell as it was.", "In our tests the cohesive energies of 22 transition metals missed by 0.4 eV per atom on average, and a compound carries its elements' errors in proportion.", "The states at the Fermi level are averaged over about 0.1 eV.", "A label such as Ga1 counts that element's sites, in the structure's order.", "The formation energy is relative to bcc V, fcc Rh and α-Ga.", "Our list of phases has no other structure of this formula, so none was compared.", "r²SCAN can give a metal moments that are too large, or that the real one lacks, and can choose the wrong order."], "structure": {"cell": {"a": 4.24, "c": 6.073}, "sites": [["V", "1a", 0, 0, 0], ["Rh", "4i", 0, 0.5, 0.2558], ["Ga", "1b", 0, 0, 0.5], ["Ga", "1c", 0.5, 0.5, 0], ["Ga", "1d", 0.5, 0.5, 0.5]], "relaxed_in": "r²SCAN", "before_relaxation": {"source": "a calculated one from the Alexandria database", "space_group": "P4/mmm", "cell": {"a": 4.297, "c": 6.066}, "sites": [["V", "1a", 0, 0, 0], ["Rh", "4i", 0, 0.5, 0.2523], ["Ga", "1b", 0, 0, 0.5], ["Ga", "1c", 0.5, 0.5, 0], ["Ga", "1d", 0.5, 0.5, 0.5]]}}, "values": {"formation_energy_eV_per_atom": -0.665, "energy_above_hull_meV_per_atom": 10, "cohesive_energy_eV_per_atom": 5.03, "band_gap_eV": 0.0, "states_at_fermi_level_per_eV_per_atom": 0.35, "unenhanced_sommerfeld_coefficient_mJ_per_K2_per_mol_of_atoms": 0.82, "density_g_per_cm3": 10.22, "volume_Å3_per_atom": 13.65, "magnetic_order": "antiferromagnetic", "kind_of_order_is_decided_in_this_method": true, "net_moment_μB_per_formula_unit": 0.0, "dimensions_of_bonding": 3, "is_polar": false, "nearest_neighbours_Å": {"Rh–Ga": 2.59, "V–Rh": 2.63}, "neighbours": {"V": "8 Rh at 2.63 Å and 6 Ga (4 at 3.00 and 2 at 3.04 Å)", "Rh": "6 Ga (4 at 2.59 and 2 at 2.63 Å), 2 V at 2.63 Å and 6 Rh (1 at 2.97, 4 at 3.00 and 1 at 3.11 Å)", "Ga1": "8 Rh at 2.59 Å, 4 Ga at 3.00 Å and 2 V at 3.04 Å", "Ga2": "8 Rh at 2.63 Å, 4 V at 3.00 Å and 2 Ga at 3.04 Å", "Ga3": "8 Rh at 2.59 Å and 6 Ga (4 at 3.00 and 2 at 3.04 Å)"}, "lowest_mixture_of_other_formulas": [{"formula": "RhGa", "space_group": "Pm-3m", "share_of_atoms": 0.5, "formation_energy_eV_per_atom": -0.727, "structure_is_from": "the Materials Project"}, {"formula": "Rh2VGa", "space_group": "I4/mmm", "share_of_atoms": 0.5, "formation_energy_eV_per_atom": -0.622, "structure_is_from": "OQMD"}], "energy_above_that_mixture_meV_per_atom": 10}, "run_times": {"relaxation_and_ground_state": ["The learned potential PET-OMat, first guess at the structure, which DFT may not use (8 atoms): 9 s on 4 vCPUs (Intel Xeon).", "r²SCAN single point, 11 runs: from 7 s (8 atoms, 392 k-points, light settings) to 34 s (8 atoms, 800 k-points, spin-polarised) on 4 vCPUs (AMD EPYC), summing to 3.3 min.", "r²SCAN single point, 3 runs (16 atoms, spin-polarised): from 11 s (256 k-points, light settings) to 16 s (400 k-points) on 16 vCPUs (AMD EPYC), summing to 39 s.", "r²SCAN relaxation (8 atoms, 360 k-points, spin-polarised, 6 steps): 13 s on 16 vCPUs (AMD EPYC).", "r²SCAN single point with band energies (16 atoms, 400 k-points, bands at 112 k-points, spin-polarised): 27 s on 16 vCPUs (AMD EPYC).", "Together these used 35 vCPU-minutes."]}}